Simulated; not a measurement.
{"formula": "InMo4O6", "space_group": "P4/mbm", "property": "electron–phonon coupling and superconductivity", "method": {"name": "An attempt at harmonic phonons and their coupling to the electrons by linear response in r²SCAN, without spin–orbit coupling", "program": "dft", "known_error": "In our tests, several metals that have been made had an imaginary phonon in PBEsol, and of the 48 that didn't, three had one in r²SCAN."}, "structure": {"cell": {"a": 9.704, "c": 2.853}, "sites": [["In", "2a", 0, 0, 0], ["Mo", "4g", 0.1009, 0.6009, 0], ["Mo", "4h", 0.3592, 0.8592, 0.5], ["O", "4h", 0.2068, 0.7068, 0.5], ["O", "8i", 0.0454, 0.2436, 0]], "relaxed_in": "r²SCAN", "starting_structure": "a calculated one from the Open Quantum Materials Database"}, "values": {"electron_phonon_coupling_lambda": null, "superconducting_temperature_K": null}, "ground_state": {"method": "r²SCAN", "program": "dft", "energy_above_hull_meV_per_atom": 0, "magnetic_order": "none"}, "notes_on_the_results": {"notes": ["No value is given. In r²SCAN it has an imaginary harmonic phonon, of 19.1i meV at q = (0.5, 0.5, 0.25) in the reciprocal axes of the cell that is given. The crystal may distort, or be held by its atoms' own motion, or the functional may be wrong. Over the four modes of that frequency, O has 59% of the atoms' mean square displacement and Mo 41%. That displacement is 60% in the plane of a and b and 40% along c. Of the mean square motion between O and its nearest neighbours (Mo), 14% is along the bonds and the rest across them."]}, "run_times": {"this_property": ["r²SCAN single point (22 atoms, 32 k-points): 9 s on 4 vCPUs (Intel Xeon).", "r²SCAN single point (22 atoms, 324 k-points): 12 s on 16 vCPUs (AMD EPYC).", "r²SCAN relaxation (22 atoms, 144 k-points, 4 steps): 8 s on 16 vCPUs (AMD EPYC).", "r²SCAN DFPT electron–phonon coupling with its ground state, Boltzmann resistivity and Eliashberg equations, stopped early after an imaginary phonon (22 atoms, 108 k-points, 4-point q-mesh): 3.2 min on 60 vCPUs (Intel Xeon).", "Together these used 3.3 vCPU-hours."]}}